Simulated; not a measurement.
{"formula": "CdI2Cl8", "space_group": "C2/c", "property": "relaxed structure and formation energy", "method": {"name": "r²SCAN+rVV10", "program": "dft", "known_error": "On crystals of molecules or chains in our tests, it missed measured formation enthalpies by 0.07 eV per atom and volumes by 3% on average. Its competing phases and elements may have used any of our builds. Put on one zero, their energies agreed within 0.13 meV per atom in nine of ten, but about one magnetic run in fifty ended in another state."}, "notes": ["The values with spin–orbit coupling rest on a further run, with no atom moved. All the others leave it out.", "The hull is built from a list of measured and predicted phases of these elements, in the same method. Most of those were relaxed by a learned potential and then loosely by DFT, which in a few left the potential's cell as it was.", "A label such as Cl1 counts that element's sites, in the structure's order.", "The formation energy is relative to hcp Cd, solid I₂ and Cl₂ molecules.", "The gap of a halide in r²SCAN+rVV10 is typically 25 to 35% too narrow, by our tests.", "With spin–orbit coupling a gap in r²SCAN+rVV10 is usually too narrow, so it needn't be nearer the real one than the gap without."], "caution": "Some of these results are doubtful; see the notes after them.", "values": {"formation_energy_eV_per_atom": -0.62, "energy_above_hull_meV_per_atom": 27, "cohesive_energy_eV_per_atom": 1.96, "band_gap_eV": 2.35, "gap_is_direct": false, "least_direct_gap_eV": 2.38, "density_g_per_cm3": 3.34, "volume_Å3_per_atom": 29.4, "magnetic_order": "none", "formation_energy_with_spin_orbit_eV_per_atom": -0.622, "band_gap_with_spin_orbit_eV": 2.24, "least_direct_gap_with_spin_orbit_eV": 2.33, "dimensions_of_bonding": 1, "is_polar": false, "nearest_neighbours_Å": {"I–Cl": 2.4, "Cd–Cl": 2.54}, "neighbours": {"Cd": "6 Cl (2 at 2.54, 2 at 2.67 and 2 at 2.73 Å) [CdCl₆ octahedron, angles 84 to 93°]", "I": "4 Cl at 2.40 to 2.68 Å [ICl₄ square, uneven bonds, angles 85 to 93°]", "Cl1": "1 Cd at 2.54 Å and 1 I at 2.68 Å (Cd–Cl–I 92°)", "Cl2": "1 I at 2.40 Å", "Cl3": "1 I at 2.54 Å and 1 Cd at 2.67 Å (I–Cl–Cd 109°)", "Cl4": "1 I at 2.53 Å and 1 Cd at 2.73 Å (I–Cl–Cd 91°)"}, "lowest_mixture_of_other_formulas": [{"formula": "ICl3", "space_group": "P-1", "share_of_atoms": 0.727, "formation_energy_eV_per_atom": -0.355, "structure_is_from": "the Materials Project"}, {"formula": "CdCl2", "space_group": "R-3m", "share_of_atoms": 0.273, "formation_energy_eV_per_atom": -1.429, "structure_is_from": "the Materials Project"}], "energy_above_that_mixture_meV_per_atom": 27}, "structure": {"cell": {"a": 15.006, "b": 7.894, "c": 12.964, "beta": 122.61}, "sites": [["Cd", "4e", 0, 0.1573, 0.25], ["I", "8f", 0.2389, 0.5013, 0.4906], ["Cl", "8f", 0.0849, 0.1338, 0.4803], ["Cl", "8f", 0.0859, 0.374, 0.9733], ["Cl", "8f", 0.136, 0.3945, 0.2712], ["Cl", "8f", 0.1432, 0.0873, 0.787]], "relaxed_in": "r²SCAN+rVV10", "before_relaxation": {"source": "a calculated one from the Alexandria database", "space_group": "C2/c", "cell": {"a": 16.483, "b": 9.21, "c": 13.902, "beta": 126.08}, "sites": [["Cd", "4e", 0, 0.248, 0.25], ["I", "8f", 0.2497, 0.4933, 0.506], ["Cl", "8f", 0.0818, 0.1291, 0.4506], ["Cl", "8f", 0.0982, 0.3993, 0.9619], ["Cl", "8f", 0.1464, 0.3893, 0.2824], ["Cl", "8f", 0.1504, 0.0807, 0.7913]]}}, "notes_on_the_results": {"notes": ["DFT reaches this structure both by itself and after a learned potential has taken the relaxation's first steps. No distortion of lower symmetry was looked for, except any that an order of spins or orbitals brings, so the crystal may be unstable against one.", "The crystal's relaxation moved far from the starting structure.", "Through its 6 Cl, Cd shares edges with 2 I, and corners with 2 I. Through its 4 Cl, I shares an edge with 1 Cd, and a corner with 1 Cd.", "The strongest bonds, judged by their lengths, form chains, and the shortest contact between those is Cl–Cl at 3.49 Å.", "No moments survive from a start with parallel spins.", "The band gap is indirect, from a point near k = (0.08, 0.5, −0.04) to the zone-boundary point k = (1, 0, 0). The least direct gap lies at the zone-boundary point k = (0.5, 0.5, 0). Here k is in the reciprocal axes of the conventional cell."]}, "run_times": {"relaxation_and_ground_state": ["The learned potential PET-MAD, first guess at the structure, which DFT may not use (22 atoms): 18 s on 4 vCPUs (AMD EPYC).", "r²SCAN+rVV10 single point, 2 runs (22 atoms, 12 k-points, spin-polarised): 12 to 18 s each on 16 vCPUs (Intel Xeon).", "r²SCAN+rVV10 single point (22 atoms, 12 k-points): 28 s on 4 vCPUs (Intel Xeon).", "r²SCAN+rVV10 relaxation, 4 runs (22 atoms): from 16 s (12 k-points, 6 steps) to 30 s (12 k-points, 9 steps) on 16 vCPUs (Intel Xeon), summing to 89 s.", "r²SCAN+rVV10 single point with band energies, 2 runs (22 atoms, 18 k-points): 8 s (bands at 28 k-points) and 22 s (bands at 35 k-points) on 16 vCPUs.", "r²SCAN+rVV10+SOC single point with band energies, 2 runs (22 atoms, 12 k-points): 18 s (with a search for the band edges over many further k-points) and 19 s (bands at 10 k-points) on 16 vCPUs.", "Together these used 53 vCPU-minutes."]}}